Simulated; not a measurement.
{"formula": "Y7ScO12", "space_group": "C2/c", "property": "barrier to an ion's migration", "of": {"ion": "Y", "charge": 3, "mechanism": "vacancy", "path": "the easiest"}, "method": {"name": "r²SCAN in a supercell, on paths from nudged elastic bands in the learned potential PET-MAD", "program": "The DFT code, with UPET 0.3.1 and ASE 3.30 for the paths"}, "notes": ["The barrier is the least energy, above the lowest form of one isolated vacancy, at which the hops that were found join into an endless path. The energy to make the vacancy, its binding to other defects, and zero-point motion are left out.", "The supercell has 80 atoms and repeats every 10.5 Å, with the crystal's lattice held. The vacancy is made by removing Y³⁺, against a uniform background charge, so no polaron goes with it. A real vacancy may take a lower charge than that.", "The potential's own figures and the size corrections come from structures that the learned potential PET-MAD relaxed and DFT didn't. The potential was trained on r²SCAN, and has no notion of charge.", "Each energy has its own size correction, for the strain between the defect and its periodic copies, which the potential finds in a cell of 320 atoms. By a sum over point charges, the charge's interaction with its copies makes the barrier too high by about 1.4 eV divided by the static permittivity, which wasn't calculated.", "An element's sites are numbered in the order in which the structure lists them.", "The search follows a limited number of forms and hops, and can miss a lower path.", "Fixed settings of the search for hops, unless a run says otherwise: BFGS relaxes the defect's forms to 0.015 eV/Å or for 150 steps, whichever comes first. Each hop is first relaxed halfway along, in up to 5 of the roomiest ways past the atoms in between. Only hops that may bear on a barrier, and a few more, get a band, by one of those ways. Another way gets one only if its middle lies below that band's top, so a lower way can be missed. A band starts with 5 to 9 images between its ends, and has springs of 1 eV/Å² and the improved tangent. FIRE moves it to 0.3 eV/Å or for 25 steps, and then, with its top image climbing and looser limits for the others, to 0.04 eV/Å or for 80 steps. A band that passes a resting place is split there. A top image that hasn't settled is then moved on its own, by BFGS. A hop is given up if its ends relax to other places, if over 0.12 eV/Å is left on its top image, or if an atom jumps over 2.2 Å between images. In a larger cell BFGS relaxes each form and saddle to 0.01 eV/Å or for 110 steps, with a saddle kept from moving along its band. Any band still running 120 minutes into the search is stopped, and so is any relaxation at 180 minutes.", "Fixed settings of DFT's correction of a hop: it takes up to 10 quasi-Newton steps, which start from the potential's force constants and move no atom over 0.2 Å. They end once the next is predicted to change the energy by under 0.02 eV, or 0.06 after the last that is allowed, and that change is added. A saddle whose first forces reach 0.15 eV/Å (rms) is also tested by a step off it, if any step is left.", "The remaining notes are on the crystal's structure and ground state.", "The gap in r²SCAN is typically 20 to 30% too narrow, by our tests."], "caution": "Some of these results are doubtful; see the notes after them.", "structure": {"cell": {"a": 14.833, "b": 10.518, "c": 10.51, "beta": 134.84}, "sites": [["Y", "4a", 0, 0, 0], ["Y", "4e", 0, 0.2203, 0.25], ["Y", "4e", 0, 0.7117, 0.25], ["Y", "8f", 0.216, 0.2514, 0.7176], ["Y", "8f", 0.2461, 0.4981, 0.5302], ["Sc", "4b", 0, 0.5, 0], ["O", "8f", 0.0903, 0.3738, 0.4571], ["O", "8f", 0.1003, 0.1314, 0.7436], ["O", "8f", 0.1262, 0.364, 0.0338], ["O", "8f", 0.1314, 0.1403, 0.2296], ["O", "8f", 0.1356, 0.41, 0.7628], ["O", "8f", 0.1408, 0.1008, 0.5104]], "relaxed_in": "r²SCAN", "starting_structure": "an ordered model of a disordered alloy, made by putting other elements into a structure from the Materials Project or the Crystallography Open Database and relaxing it with the learned potential PET-OMat"}, "values": {"barrier_by_its_own_sites_alone_eV": 2.5, "path_crosses_the_crystal": "along c", "hops_calculated_in_DFT": [{"between": "Y1 and Y3", "length_Å": 4.01, "direction": "in the bc plane", "saddle_above_the_lowest_form_eV": 2.5}, {"between": "Y5 and Y2", "length_Å": 3.92, "saddle_above_the_lowest_form_eV": 2.5}, {"between": "Y1 and Y5", "length_Å": 4.0, "saddle_above_the_lowest_form_eV": 2.55}, {"between": "Y1 and Y4", "length_Å": 3.97, "saddle_above_the_lowest_form_eV": 2.65}, {"between": "Y3 and Y4", "length_Å": 4.0, "saddle_above_the_lowest_form_eV": 2.8}], "neighbours_of_the_moving_ion": {"at_the_limiting_saddle": "3 O at 2.01 to 2.19 Å", "nearest_other_atom_there": "O at 2.71 Å", "nearest_O_there_had_they_not_moved": "1.73 to 2.26 Å", "nearest_O_when_it_is_on_its_lattice_site": "6 at 2.25 to 2.31 Å"}, "size_correction_in_the_barrier_eV": -0.06, "by_the_learned_potential_alone": {"barrier_by_its_own_sites_alone_eV": 2.39, "energies_along_the_limiting_hop_without_size_correction_eV": [0.0, 0.5, 1.81, 2.44, 2.11, 2.25, 1.67, 0.73, 0.34], "limiting_hop_bows_by_Å": 0.7}}, "ground_state": {"method": "r²SCAN", "program": "dft", "energy_above_hull_meV_per_atom": 14, "magnetic_order": "none"}, "notes_on_the_results": {"notes": ["Only hops between Y's own sites were tried, and the limiting one is 4.01 Å long, while Sc has like sites 3.43 Å from them. A path by way of those is probably lower, so this needn't be Y's real barrier. In three zinc-blende alloys, an ion's barrier by such long hops was 1.7 to 2.3 times that by short ones, at a composition where it had most of the sites.", "As the potential relaxes it, without DFT, the vacancy is lowest at Y1. It is 0.46 eV higher at Y3, 0.58 eV higher at Y4, 0.61 eV higher at Y5 and 0.74 eV higher at Y2.", "In the potential, and before any correction for the cell's size, the limiting hop has a resting place on the way, 0.33 eV below the saddle.", "On the potential's vacancy and saddle, r²SCAN found forces of 0.08 eV/Å (rms). Relaxing them in r²SCAN moved atoms by up to 0.18 Å. That took 1 step for the vacancy and 1 step for the saddle.", "Of 18 candidate hops, the potential has a finished band for each. With no correction for the cell's size, it has the limiting hop's top at 2.44 eV. The lowest hops that this calculation left to the potential are one from Y4 to Y5, of 4.01 Å, with its top at 2.51 eV; one from Y3 to Y5, of 3.45 Å, at 2.70 eV; one from Y4 to Y2, of 3.99 Å, at 2.78 eV.", "By the potential alone, on structures that it relaxed and with its size corrections, joining hops into one network in the ac plane takes 0.10 eV more than its own easiest path.", "Joining hops into one network in all three directions takes 2.72 eV, by a calculation that rests partly on structures which only the potential relaxed. The 2.72 eV is by Y's own sites alone, and a path by way of Sc's is probably lower.", "In the supercell the potential has 2.44 eV for the saddle that limits its own easiest path, and on the same structures, with no atom moved, a second potential, PET-OMat, has 2.34 eV."]}, "run_times": {"this_property": ["The learned potential PET-MAD, relaxations and nudged elastic bands for a vacancy's hops, then single points of the smaller cell in PET-OMat (79 atoms, at least 18 paths, minima and saddles relaxed again with 319 atoms): 14 min on 16 vCPUs (AMD EPYC).", "The learned potential PET-MAD, finite-difference Hessian to precondition DFT's steps, 6 runs (79 atoms): 72 to 86 s each on 4 vCPUs (AMD EPYC), summing to 8.1 min.", "r²SCAN single point, 12 runs (79 atoms, 1 k-point, charged cell): 21 to 33 s each on 4 vCPUs (AMD EPYC), summing to 5.0 min.", "Together these used 4.5 vCPU-hours."]}}